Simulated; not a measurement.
{"formula": "LaZnC", "space_group": "C2/m", "property": "electric field gradients and quadrupole couplings", "method": {"name": "r²SCAN", "program": "dft", "known_error": "In our tests on 74 crystals, none a known magnet or with a U, 83 quadrupole couplings lay typically 10% from the measured ones, but small ones can be far off, and in four salts with nearly degenerate d orbitals Fe's Mössbauer splittings were mostly 1.6 to 3 times too large."}, "notes": ["The gradients are for atoms at rest. Vzz is the tensor's principal value of largest size. A coupling is the size of eQVzz/h, for the isotope's tabulated quadrupole moment Q (Stone, IAEA, INDC(NDS)-0833, 2021).", "The gradients are those of the magnetic state, whose order, uneven filling of the orbitals or slight distortion can give a site a gradient or an asymmetry that the structure's symmetry forbids. Where it makes a site's atoms differ, the largest is given. An NQR line leaves out the hyperfine field of that order, which would split it."], "caution": "Some of these results are doubtful; see the notes after them.", "structure": {"cell": {"a": 7.722, "b": 4.014, "c": 8.134, "beta": 104.44}, "sites": [["La", "4i", 0.0868, 0, 0.302], ["Zn", "4i", 0.3397, 0, 0.0014], ["C", "4i", 0.4158, 0, 0.4583]], "relaxed_in": "r²SCAN", "starting_structure": "a calculated one from the Alexandria database"}, "values": {"sites": {"La": {"Vzz_1e21_V_per_m2": -10.8, "asymmetry": 0.38, "Vzz_axis": "at 13° to its shortest bond (to C)", "isotope": "139La", "quadrupole_coupling_size_MHz": 53.6, "highest_NQR_line_MHz": 11.3}, "Zn": {"Vzz_1e21_V_per_m2": -3.11, "asymmetry": 0.55, "isotope": "67Zn", "quadrupole_coupling_size_MHz": 9.18, "highest_NQR_line_MHz": 2.62}, "C": {"Vzz_1e21_V_per_m2": -5.41, "asymmetry": 0.03}}}, "ground_state": {"method": "r²SCAN", "program": "dft", "energy_above_hull_meV_per_atom": 26, "magnetic_order": "ferromagnetic", "kind_of_order_is_decided_in_this_method": false}, "notes_on_the_results": {"notes": ["At Zn and C, a coarser mesh of k-points may change the gradient by up to a quarter, or by 0.04 × 10²¹ V/m² where it is small.", "The remaining notes are on the crystal's structure and ground state.", "The magnetic order is undecided, since no order with opposed spins was tried. DFT often gives a metal weak moments that the real one lacks, so this one's may not be real."]}, "run_times": {"this_property": ["r²SCAN single point with electric field gradients, 2 runs (6 atoms, spin-polarised): 56 s (1,600 k-points) and 94 s (3,388 k-points) on 16 vCPUs (AMD EPYC)."]}}